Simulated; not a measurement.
{"formula": "VPtB", "space_group": "Cmcm", "property": "optical response and colour of a metal", "method": {"name": "r²SCAN", "program": "dft", "known_error": "In our tests on 21 metals, its reflectance near 633 nm missed the measured one by 4 percentage points in the median, but by 19 to 28 in copper, TiN and AuAl₂, and in an earlier test by 38 in VN."}, "notes": ["The spectrum is that of independent particles, without local fields or spin–orbit coupling. The free electrons' damping isn't calculated, but taken as 0.1 eV. The transitions between bands are smeared by 0.1 eV, and their lifetimes, which would smooth peaks and dips, are left out.", "A reflectance is a flat surface's at normal incidence, and the colour is that of its mirror reflection in daylight. They and ε are means over polarisations. The film is free-standing and has that mean ε, and the sunlight is AM1.5G. The sphere is far smaller than the wavelength, and a value for a range is a mean over photon energy.", "The lowest plasmon is taken as the first energy at which ε₁ rises through zero with an ε₂ under 2, or under 5 if that zero is sharp. The strongest peak of energy loss can lie far higher. Over 8 eV ε₁ often grazes zero, so the plasmon can be many eV wide, and another zero could have counted. Its energy hasn't been tested against measurement."], "structure": {"cell": {"a": 3.122, "b": 14.714, "c": 2.924}, "sites": [["V", "4c", 0, 0.0786, 0.25], ["Pt", "4c", 0, 0.3146, 0.25], ["B", "4c", 0, 0.4693, 0.25]], "relaxed_in": "r²SCAN", "starting_structure": "a calculated one, made by putting other elements into a structure from the Materials Project or the Crystallography Open Database and relaxing it with the learned potential PET-OMat"}, "values": {"unscreened_plasma_energy_of_free_electrons_eV": 5.09, "least_unscreened_plasma_energy_over_polarisations_eV": 2.93, "polarisation_of_plasmon_and_onset": "along a", "lowest_plasmon_eV": 16.63, "interband_onset_eV": null, "reflectance_percent": {"450 nm": 58, "550 nm": 61, "633 nm": 61, "650 nm": 62}, "permittivity_at_633_nm": {"ε1": -1.2, "ε2": 27}, "interband_ε2": {"0.5 eV": 79, "0.75 eV": 51, "1 eV": 34, "1.25 eV": 32, "1.5 eV": 34, "2 eV": 27, "3 eV": 17, "5 eV": 10}, "plasmonic_quality_−ε1/ε2_at_633_nm": 0.04, "colour_CIELAB": {"L*": 82, "a*": -1, "b*": 3, "C*": 3}, "sunlight_absorbed_by_an_opaque_piece_percent": 36, "daylight_through_a_10_nm_film_percent": 16, "width_of_hyperbolic_range_eV": 0.0, "absorption_of_a_small_sphere_in_water_um2_per_um3": {"400 to 700 nm": 12, "700 to 1350 nm": 3.6}, "mean_interband_ε2_from_800_to_2500_nm": 43}, "ground_state": {"method": "r²SCAN", "program": "dft", "energy_above_hull_meV_per_atom": 38, "magnetic_order": "none"}, "notes_on_the_results": {"notes": ["The free electrons' plasma energy is 5.09 eV (6.2 along a, 2.9 along b and 5.6 along c). The plasmon is given for light polarised along a, where the crystal conducts best. That polarisation's ε₁ first rises through zero at 3.81 eV, but with an ε₂ of 9.8 that is too damped to count as a plasmon. The lowest zero that is sharp, or has little loss, is the plasmon at 16.63 eV.", "For light polarised along a, the ε₂ of the transitions between bands is already over 1 at 0.3 eV, the lowest energy that is looked at, so no onset is given. A clear window, in which it stays under 1 just above the plasmon, is looked for only where the plasmon lies under 5 eV.", "At 633 nm, by axis, ε is −10 + 21i along a, 9.4 + 35i along b and −3.0 + 25i along c. Depending on the polarisation, it reflects 65% along a, 59% along b and 59% along c, a contrast of 6 points.", "The absorption of a small sphere of it in water has no strong, clear peak between 0.5 and 5 eV, but rises to 53 μm² per μm³ by 5 eV. The sphere's plasmon needs ε₁ near −3.5 and a small ε₂.", "From 0.51 eV to 2.19 eV, ε₁ is negative for one polarisation and positive for another, and that is the widest of several such stretches. But to count as hyperbolic it has to be larger in size than ε₂ in both, and no such range is 0.05 eV wide. Within that stretch it comes nearest at 1.08 eV, where ε is −27 + 34i along a, 24 + 30i along b and −20 + 38i along c."]}, "run_times": {"this_property": ["r²SCAN single point with independent-particle optics (6 atoms, 880 k-points, 440-point k-mesh for the optics, 79 bands, k·p interpolation between the k-points): 55 s on 4 vCPUs (AMD EPYC)."]}}